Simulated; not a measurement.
{"formula": "In3AlP4", "space_group": "P-43m", "property": "point defect", "of": {"defect": "interstitial In"}, "method": {"name": "HSE06 supercell at one k-point, with the atoms held where r²SCAN left them after a search in PBEsol, and corrected for its size", "program": "VASP 6.6.1, with our DFT code for the band gap and the permittivities, and pydefect 0.10.1 for the correction", "known_error": "This sort of defect wasn't checked systematically, but donors' levels deeper than 0.1 eV were 0.3 eV from measured ones on average, and anion vacancies' 0.5 eV."}, "notes": ["Each charge's spin was chosen in PBEsol, at a k-point that splits degenerate levels, so a higher one may be the true one. Only its likeliest places were calculated, so a lower one may have been missed. Only the nearest neighbours are listed, so longer bonds may be left out.", "A shallow level's depth isn't the hybrid's own, since the model takes its mass and permittivity from the study in r²SCAN.", "The remaining notes are on the crystal's structure and ground state.", "The gap in r²SCAN is typically 20 to 30% too narrow, by our tests."], "structure": {"cell": {"a": 5.793}, "sites": [["In", "3c", 0, 0.5, 0.5], ["Al", "1a", 0, 0, 0], ["P", "4e", 0.2386, 0.2386, 0.2386]], "relaxed_in": "r²SCAN", "starting_structure": "a calculated one from the Alexandria database"}, "values": {"host_band_gap_eV": 2.0, "stable_charges": [3, 2, 1, 0], "transition_levels": [{"charges": "+3/+2", "above_valence_band_eV": 1.03, "below_conduction_band_eV": 0.98}, {"charges": "+2/+1", "above_valence_band_eV": 1.4, "below_conduction_band_eV": 0.6}, {"charges": "+1/0", "above_valence_band_eV": 1.99, "below_conduction_band_eV": 0.02, "kind": "shallow donor"}]}, "ground_state": {"method": "r²SCAN", "program": "our DFT code", "energy_above_hull_meV_per_atom": 9, "magnetic_order": "none"}, "notes_on_the_results": {"notes": ["Charges from +3 to −3 were calculated, in a supercell of 48 atoms whose images lie 10.0 Å apart. There, at one mean-value k-point, away from Γ, VASP relaxed 35 defect structures with PBEsol, and then, with r²SCAN, the best at each charge that the defect held. A relaxation stops, often at its first step in the second functional, once it is predicted to gain under 4 meV more in the first or 8 meV in the second, and that gain is counted. One that runs out of steps may have up to 50 meV left. The size correction (after Kumagai and Oba) uses a static permittivity of 11.7.", "VASP then ran HSE06 on seven of the defect's structures and on the perfect cell, with the atoms held. Those are the states that were stable in r²SCAN or might become so, and the hybrid hasn't tested any other charge. The valence-band top is the perfect cell's highest level, moved by r²SCAN's step from its k-point to the true top, and the gap of 2.0 eV is HSE06's by our DFT code.", "As the Fermi level rises through the gap, the defect's charge goes from +3 to +2, then +1, then 0. (+3/+2) lies 1.03 eV above the valence-band top and 0.98 eV below the conduction-band bottom. (+2/+1) lies 1.40 eV above the valence-band top and 0.60 eV below the conduction-band bottom. (+1/0) is shallow: no deeper state of its electron was found, and a hydrogen-like model with a calculated band mass of 0.16 free-electron masses binds it by roughly 0.016 eV. No negative state was found to be stable in the gap (though the crossing (+1/−1) lies only 0.01 eV inside the conduction band).", "At a charge of +3, it has 4 P at 2.49 to 2.65 Å, and one Al atom has moved 2.9 Å away from it. At a charge of +2, with one unpaired electron, it has 4 P at 2.50 to 2.64 Å, and one Al atom has moved 2.9 Å away from it. At a charge of +1, it has 4 P at 2.53 to 2.65 Å, and one Al atom has moved 2.9 Å away from it.", "Where this defect's charge is +3 or +2, an atom has left its site, or a carrier lies some way off, so the defect has no clear centre. The size correction's point charge is then put at whichever of several places, among the defect's parts, makes the correction largest. One point charge describes so extended a defect only roughly, so those energies and their levels are less sure.", "At charges of +3, +1, −1 and −3, eleven of the structures began with this In exchanged with a nearby Al, or in a further void, between cations. Low-lying results were relaxed at neighbouring charges too. The promising ones were relaxed with r²SCAN too, and were to count only where they lay over 0.05 eV below the best other structure. In VASP's runs with r²SCAN, those led to a lower structure than the rest of the search did, by 0.81 eV at +3 and 0.64 eV at +2. At +1 the hybrid was run both on the best of those structures and on the best other one, and took the lower by its own energies. At +1 that is the first of the two, which isn't r²SCAN's choice. At +3, +2 and +1 this In has taken the place of one Al, and lies 0.20 to 0.23 Å from that site. So the defect is there really In on Al's site, with an interstitial Al 3.10 Å away. At +3 that Al has 4 P at 2.40 Å. No barrier between the forms was calculated, so a higher one may persist, with other levels. With a shallow or a trapped carrier, the defect keeps the form that it has at the charge which binds that carrier. At +1 a structure with this In on Al's site and one with it as an ordinary interstitial are about equally low, so which of them the defect takes is uncertain. The distortions that might trap a carrier at +3 were sought only on the In and the atoms nearest it, which needn't include the displaced Al. Once this In has the site of one Al, and that atom lies about 4.5 Å away or more, the two are taken as separate defects, and aren't counted here. Those may together cost less."]}, "run_times": {"this_property": ["Our DFT code, r²SCAN single point (8 atoms, 54 k-points): 5 s on 4 vCPUs (AMD EPYC).", "Our DFT code, HSE06 single point with band energies (8 atoms, 54 k-points, bands at 1 k-point): 16 s on 16 vCPUs (AMD EPYC).", "Our DFT code, r²SCAN single point with band energies (8 atoms, 5×5×5 k-mesh, bands at 4 k-points): 6 s on 4 vCPUs (AMD EPYC).", "Our DFT code, r²SCAN DFPT Γ-point phonons, permittivity and Born charges with their ground state (8 atoms, 5×5×5 k-mesh, further k-points of its own for the field's response): 20 s on 16 vCPUs (AMD EPYC).", "pydefect, finite-size charge corrections, 46 runs: 1 to 4 s each on 4 vCPUs, summing to 1.9 min.", "Its runs, timed or not, include those on the perfect crystal, and the semilocal search for the defect's structures."]}}